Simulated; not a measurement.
{"formula": "Ti4GeTe8", "space_group": "R3m", "property": "Bader charges", "method": {"name": "r²SCAN+rVV10, with Bader's analysis of the density", "program": "our DFT code", "known_error": "In our tests on over 100 crystals, our DFT code's and VASP's mean charges of an element differed by 0.01 e in the median, and by about 0.3 e at most, in perchlorates, where our DFT code's match a calculation with all the electrons."}, "notes": ["Sites are numbered by element in the order of the structure's list, and are given only where an element's atoms differ by 0.05 e or more.", "A Bader charge is not an oxidation state: in a salt it's usually smaller, and in an alloy it also counts how the atoms share the space.", "Our own script averages the atoms' charges, and gives any maximum of the density on a bond between two like atoms of a non-metal or metalloid to those atoms.", "Electrons between the atoms, as in an electride, count as an atom's unless the density has a maximum there.", "The values leave out spin–orbit coupling.", "The remaining notes are on the crystal's structure and ground state.", "r²SCAN+rVV10 can give a metal moments that are too large, or that the real one lacks, and can choose the wrong order."], "caution": "The crystal's structure or ground state is in some doubt; see the notes after the results.", "values": {"mean_charges_e": {"Ti": 1.42, "Ge": 0.39, "Te": -0.76}, "charges_of_unlike_sites_e": {"Ti1": 1.46, "Ti2": 1.4, "Te1": -0.61, "Te2": -0.89, "Te3": -0.65, "Te4": -0.87}, "mean_basin_volumes_Å3": {"Ti": 11.6, "Ge": 22.3, "Te": 36.1}}, "structure": {"cell": {"a": 7.95, "c": 19.599}, "sites": [["Ti", "3a", 0, 0, 0], ["Ti", "9b", 0.1382, 0.8618, 0.8485], ["Ge", "3a", 0, 0, 0.3808], ["Te", "3a", 0, 0, 0.2438], ["Te", "3a", 0, 0, 0.7513], ["Te", "9b", 0.1537, 0.8463, 0.0998], ["Te", "9b", 0.1612, 0.8388, 0.5983]], "relaxed_in": "r²SCAN+rVV10", "starting_structure": "a calculated one from the Open Quantum Materials Database"}, "ground_state": {"method": "r²SCAN+rVV10", "program": "our DFT code", "energy_above_hull_meV_per_atom": 69, "magnetic_order": "antiferromagnetic"}, "notes_on_the_results": {"notes": ["The remaining notes are on the crystal's structure and ground state.", "The crystal's relaxation began in space group F-43m with 13 atoms in the primitive cell, and didn't keep that symmetry.", "The pattern of the opposed spins is in doubt, since the order that was lowest in rougher runs seems to lack a change of structure by which the ground state gained."]}, "run_times": {"this_property": ["Our DFT code, r²SCAN+rVV10 single point with Bader charges (26 atoms, 256 k-points, spin-polarised): 3.8 min on 16 vCPUs (Intel Xeon)."]}}